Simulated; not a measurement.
{"formula": "Y3Ni2Cu9", "space_group": "Immm", "property": "plasma frequency and Fermi velocity", "method": {"name": "r²SCAN", "program": "The DFT code and BoltzTraP2 26.3.1", "known_error": "In our tests on 28 metals, its plasma frequencies missed the measured ones by 13% in the median and were mostly too high, most of all in the magnets Fe and FeSn, at 1.7 and 2.6 times the measured."}, "notes": ["BoltzTraP2 interpolated the bands from 3278 irreducible k-points. The sums over the Fermi surface are at 300 K, without spin–orbit coupling. The plasma frequency is Drude's, unscreened. All electrons are taken to have one mean free path λ, which isn't calculated. Correlations that make electrons heavier are left out."], "values": {"plasma_frequency_eV": 3.75, "rms_fermi_velocity_1e5_m_per_s": 4.33, "resistivity_times_mean_free_path_1e-16_ohm_m2": 16.3, "lowest_plasma_frequency_eV": 2.9, "highest_plasma_frequency_eV": 4.74, "resistivity_times_mean_free_path_along_best_axis_1e-16_ohm_m2": 11.4, "resistivity_times_mean_free_path_along_worst_axis_1e-16_ohm_m2": 23.3}, "structure": {"cell": {"a": 4.076, "b": 8.743, "c": 11.908}, "sites": [["Y", "2a", 0, 0, 0], ["Y", "4i", 0, 0, 0.3091], ["Ni", "4h", 0, 0.1953, 0.5], ["Cu", "2d", 0.5, 0, 0.5], ["Cu", "8l", 0, 0.2776, 0.1179], ["Cu", "8l", 0, 0.3542, 0.3276]], "relaxed_in": "r²SCAN", "starting_structure": "a calculated one from the Alexandria database"}, "ground_state": {"method": "r²SCAN", "program": "dft", "energy_above_hull_meV_per_atom": 44, "magnetic_order": "none"}, "notes_on_the_results": {"notes": ["The plasma frequency is 4.74 eV along a, 3.38 along c and 2.90 along b, with a root mean square of 3.75. On their own k-mesh, these sums have 0.44 states per eV and atom at the Fermi level.", "The resistivity times λ is 11.4 × 10⁻¹⁶ Ω m² along a, 19.0 along c and 23.3 along b, with a harmonic mean of 16.3."]}, "run_times": {"this_property": ["r²SCAN single point with band energies, 15 runs (14 atoms, 288 k-points): from 8 s (bands at 76 k-points) to 54 s (bands at 457 k-points) on 16 vCPUs, summing to 9.0 min.", "BoltzTraP2, band interpolation and Boltzmann transport, 4 runs (14 atoms): from 3 s (8 bands, 76 irreducible k-points) to 9 s (9 bands, 1,106 irreducible k-points) on 4 vCPUs (Intel Xeon), summing to 20 s.", "BoltzTraP2, band interpolation and Boltzmann transport (14 atoms, 9 bands, 3,278 irreducible k-points): 33 s on 32 vCPUs (Intel Xeon).", "Together these used 2.7 vCPU-hours."]}}